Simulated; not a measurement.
{"formula": "CuCrAsO6", "space_group": "P4_2nm", "property": "relaxed structure and formation energy", "method": {"name": "r²SCAN+U (U = 1 eV on Cr)", "program": "dft", "known_error": "On oxides and halides with a U in our tests, it missed measured formation enthalpies by 0.03 eV per atom and volumes by 1% on average. Its competing phases and elements may have used any of our builds. Put on one zero, their energies agreed within 0.13 meV per atom in nine of ten, but about one magnetic run in fifty ended in another state."}, "notes": ["A learned potential took the relaxation's first steps, and DFT finished it. No distortion of lower symmetry was looked for, except any that an order of spins or orbitals brings, so the crystal may be unstable against one.", "The hull is built from a list of measured and predicted phases of these elements, in the same method. Most of those were relaxed by a learned potential and then loosely by DFT, which in a few left the potential's cell as it was.", "The energies of the metals with a U, and of O₂, F₂ and Cl₂, each have a shift that is fitted to measured formation enthalpies.", "A label such as O1 counts that element's sites, in the structure's order.", "The formation energy is relative to fcc Cu, Cr's fitted energy, black As (not its usual form) and O₂'s fitted energy.", "Our list of phases has no other structure of this formula, so none was compared.", "r²SCAN binds monovalent Cu in oxides too weakly against divalent Cu and the metal, by about 0.1 eV for each Cu atom in our test against measurement. So it makes Cu₂O unstable against CuO and Cu, though the real one is stable.", "r²SCAN+U can choose the wrong magnetic order, or give one to a crystal that really has none."], "caution": "Some of these results are doubtful; see the notes after them.", "values": {"formation_energy_eV_per_atom": -1.385, "energy_above_hull_meV_per_atom": 51, "band_gap_eV": 0.24, "gap_is_direct": false, "least_direct_gap_eV": 0.31, "density_g_per_cm3": 5.64, "volume_Å3_per_atom": 9.37, "magnetic_order": "ferrimagnetic", "kind_of_order_is_decided_in_this_method": true, "net_moment_μB_per_formula_unit": 0.0, "dimensions_of_bonding": 3, "is_polar": true, "nearest_neighbours_Å": {"As–O": 1.83, "Cr–O": 1.89, "Cu–O": 1.94}, "neighbours": {"Cu": "6 O (2 at 1.94, 2 at 1.96 and 2 at 1.97 Å) [CuO₆ octahedron, angles 77 to 101°]", "Cr": "6 O (2 at 1.89 and 4 at 1.90 Å) [CrO₆ octahedron, angles 76 to 100°]", "As": "6 O (4 at 1.83 and 2 at 1.84 Å) [AsO₆ octahedron, angles 80 to 99°]", "O1": "1 As at 1.83 Å, 1 Cr at 1.90 Å and 1 Cu at 1.94 Å", "O2": "1 As at 1.84 Å, 1 Cr at 1.89 Å and 1 Cu at 1.97 Å", "O3": "1 As at 1.83 Å, 1 Cr at 1.90 Å and 1 Cu at 1.96 Å"}, "shortest_distances_of_other_pairs_Å": {"Cu–Cr": 2.89}, "lowest_mixture_of_other_formulas": [{"formula": "Cr2AsO6", "space_group": "P2_1", "share_of_atoms": 0.429, "formation_energy_eV_per_atom": -1.924, "structure_is_from": "our own calculations"}, {"formula": "Cu3(AsO4)2", "space_group": "P2_1/c", "share_of_atoms": 0.413, "formation_energy_eV_per_atom": -1.168, "structure_is_from": "the Materials Project"}, {"formula": "CuCrO4", "space_group": "Cmcm", "share_of_atoms": 0.095, "formation_energy_eV_per_atom": -1.363, "structure_is_from": "the Materials Project"}, {"formula": "O2", "share_of_atoms": 0.064}], "energy_above_that_mixture_meV_per_atom": 51}, "structure": {"cell": {"a": 4.4, "c": 8.709}, "sites": [["Cu", "2a", 0, 0, 0], ["Cr", "2a", 0, 0, 0.3314], ["As", "2a", 0, 0, 0.6649], ["O", "4c", 0.1879, 0.1879, 0.5039], ["O", "4c", 0.1968, 0.1968, 0.8232], ["O", "4c", 0.2065, 0.2065, 0.1705]], "relaxed_in": "r²SCAN+U (U = 1 eV on Cr)", "before_relaxation": {"source": "a calculated one from the Alexandria database", "space_group": "P4_2nm", "cell": {"a": 4.489, "c": 8.855}, "sites": [["Cu", "2a", 0, 0, 0], ["Cr", "2a", 0, 0, 0.3307], ["As", "2a", 0, 0, 0.6662], ["O", "4c", 0.1861, 0.1861, 0.5052], ["O", "4c", 0.1941, 0.1941, 0.8249], ["O", "4c", 0.2042, 0.2042, 0.1701]]}}, "notes_on_the_results": {"notes": ["Through its 6 O, Cu shares edges with 1 Cr and 1 As, and corners with 4 Cr and 4 As. Through its 6 O, Cr shares edges with 1 Cu and 1 As, and corners with 4 Cu and 4 As. Through its 6 O, As shares edges with 1 Cu and 1 Cr, and corners with 4 Cu and 4 Cr.", "Occupations of the d shells' natural orbitals, out of 1 for each spin, with U = 1 eV on Cr: Cr, majority 0.95, 0.94, 0.46, 0.38 × 2 and minority 0.32, 0.31, 0.20, 0.16, 0.10.", "The electrons with a U may settle in several states, and this is the lowest that a search found in this cell.", "The band gap is indirect, from a point near k = (0.26, 0, 0) to A. Both edges of the gap belong to the spin of the negative moments. The least direct gap within one spin lies at a point near k = (0, 0, 0.19). Here k is in the reciprocal axes of the conventional cell.", "The crystal has moments on Cu, which has no U, and in our tests on such compounds so narrow a gap in r²SCAN+U was typically a seventh of HSE06's."]}, "run_times": {"relaxation_and_ground_state": ["The learned potential PET-OMat, first guess at the structure, which DFT may not use (18 atoms): 8 s on 4 vCPUs (Intel Xeon).", "r²SCAN+U single point, 17 runs (18 atoms): from 13 s (36 k-points, spin-polarised, light settings) to 52 s (75 k-points, spin-polarised) on 4 vCPUs (AMD EPYC), summing to 8.4 min.", "r²SCAN+U single point, 18 runs (spin-polarised): from 10 s (18 atoms, 192 k-points, light settings) to 62 s (36 atoms, 144 k-points) on 16 vCPUs (AMD EPYC), summing to 7.7 min.", "r²SCAN+U search for the lowest filling of the orbitals, 2 runs (18 atoms, 18 k-points, spin-polarised, light settings): 18 s to 2.5 min each on 4 vCPUs (AMD EPYC).", "r²SCAN+U relaxation, 4 runs (spin-polarised): from 19 s (18 atoms, 100 k-points, 6 steps) to 70 s (36 atoms, 60 k-points, 8 steps) on 16 vCPUs (AMD EPYC), summing to 2.4 min.", "r²SCAN+U single point with band energies, 2 runs (18 atoms, 288 k-points, spin-polarised): 24 s (bands at 25 k-points) and 25 s (bands at 92 k-points) on 16 vCPUs (AMD EPYC).", "Together these used 3.7 vCPU-hours."]}}